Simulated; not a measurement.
{"formula": "C18H14N2O5", "space_group": "Cmc2_1", "property": "orbital make-up of the electronic states", "method": {"name": "r²SCAN+rVV10, with Löwdin's projections of the states", "program": "our DFT code", "known_error": "In our tests on 61 crystals, our DFT code and VASP agreed within 0.05 eV on a centre and 1 point on a share nine times in ten, but another choice of orbitals often changes a share by 10 to 60% of itself, and typically moves a centre by 0.1 eV, or by 0.3 for an early metal's d and 0.7 for a metal's p."}, "notes": ["Our DFT code projects the states on free atoms' orbitals, made orthogonal by Löwdin's method, and our own script averages over energy, so counts and shares are approximate.", "A shell's centre is the mean energy of the middle 80% of its filled states, over all its element's atoms, and its marks are the means around their 10% and 90% points. Its count includes its share of the bonds, so a formally empty shell has one too.", "What a shell has below the lowest energy that is counted, as in the 2s bands of N, O and F, is left out, so its count can be short.", "Energies are from the valence-band top, and states are counted down to −12 eV. A shell may have gaps between its marks, so its centre is a mean and needn't be a level. Weight in a distant band can pull a mark far out, and the centre too.", "The shares of the highest filled and the lowest empty state are means over any states that are degenerate with them. Those within 0.3 eV can differ, since a flatter band nearby can outweigh that state.", "The rest of the states lies in shells that aren't named, such as most elements' outer s, or in no orbital, as between the atoms.", "The remaining notes are on the crystal's structure and ground state.", "In a crystal of molecules, the gap in r²SCAN+rVV10 was typically 35 to 45% narrower than by G₀W₀ in our tests."], "values": {"filled_shells": {"C 2p": {"electrons_per_atom": 2.7, "centre_eV": -4.79, "lower_mark_eV": -9.3, "upper_mark_eV": -1.0}, "H 1s": {"electrons_per_atom": 0.7, "centre_eV": -5.25, "lower_mark_eV": -9.5, "upper_mark_eV": -2.5}, "O 2p": {"electrons_per_atom": 4.4, "centre_eV": -3.96, "lower_mark_eV": -8.0, "upper_mark_eV": -0.8}, "N 2p": {"electrons_per_atom": 3.4, "centre_eV": -3.46, "lower_mark_eV": -9.3, "upper_mark_eV": -0.7}}, "shares_within_0.3_eV_of_the_valence_band_top_percent": {"C 2p": 71, "N 2p": 23, "O 2p": 5, "the rest": 1}, "shares_within_0.3_eV_of_the_conduction_band_bottom_percent": {"C 2p": 76, "O 2p": 15, "N 2p": 5, "H 1s": 1, "the rest": 3}, "shares_of_the_highest_filled_state_percent": {"C 2p": 77, "N 2p": 17, "O 2p": 5, "H 1s": 1, "the rest": 1}, "shares_of_the_lowest_empty_state_percent": {"C 2p": 77, "O 2p": 14, "N 2p": 5, "the rest": 3}}, "structure": {"cell": {"a": 36.35, "b": 6.713, "c": 5.905}, "sites": [["C", "8b", 0.0292, 0.2225, 0], ["C", "8b", 0.0661, 0.2378, 0.0889], ["C", "8b", 0.0726, 0.3094, 0.3076], ["C", "8b", 0.0956, 0.1784, 0.9524], ["C", "8b", 0.1083, 0.3217, 0.3882], ["C", "8b", 0.1311, 0.1899, 0.0344], ["C", "8b", 0.1377, 0.2604, 0.2532], ["C", "8b", 0.1762, 0.2577, 0.3372], ["C", "8b", 0.2155, 0.3003, 0.6481], ["H", "8b", 0.0497, 0.3504, 0.4155], ["H", "8b", 0.0902, 0.1214, 0.7843], ["H", "8b", 0.1135, 0.3771, 0.5571], ["H", "8b", 0.1542, 0.144, 0.931], ["H", "8b", 0.2129, 0.347, 0.8234], ["H", "8b", 0.2248, 0.1463, 0.6398], ["H", "8b", 0.2345, 0.3954, 0.5555], ["O", "4a", 0, 0.2562, 0.1379], ["O", "8b", 0.179, 0.3154, 0.5533], ["O", "8b", 0.2022, 0.204, 0.224], ["N", "8b", 0.019, 0.1778, 0.7947]], "relaxed_in": "r²SCAN+rVV10", "starting_structure": "a measured one from the Crystallography Open Database"}, "ground_state": {"method": "r²SCAN+rVV10", "program": "our DFT code", "energy_above_hull_meV_per_atom": 249, "magnetic_order": "none"}, "notes_on_the_results": {"notes": ["The remaining notes are on the crystal's structure and ground state.", "Its volume ends 7% smaller than in the measured structure from which it began. The calculation leaves out thermal and zero-point expansion."]}, "run_times": {"this_property": ["Our DFT code, r²SCAN+rVV10 single point with density of states (78 atoms, 80 k-points, 810-point k-mesh for the density of states): 10 min on 16 vCPUs (Intel Xeon)."]}}